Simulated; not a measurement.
{"material": "amorphous SiO₂/largely crystalline HfO₂ with an oxide layer of 50% Ca and 50% Sc", "family": "dipole layers between amorphous silica and largely crystalline hafnia", "design": {"dopant": "Sc", "codopant": "Ca", "share": 50}, "added_cations_1e14_per_cm2": {"Ca": 3.63, "Sc": 3.63}, "method": "Learned potentials made this structure. NEP89 quenched the two films, and PET-MAD relaxed them, and then, with every mass set to 25 u, melted the middle of the stack at 5000 K, held it at 3200 K for 4.5 ps, cooled it to 1400 K in 9 ps and then to 100 K, and relaxed it. r²SCAN at 500 eV (PAW, Γ point, dipole correction) then relaxed it for up to 12 steps, towards 0.12 eV/Å. Atoms tagged 0 stayed where the potentials put them, and those tagged 2 moved as one body. The undoped stacks' and crystalline oxides' values were calculated beforehand in the DFT code, with the same PAW files. A threshold shift is the vacuum step of a blank, which is the same stack with a layer of HfO₂, less this stack's.", "check_against_measurements": "This method missed its check: for six elements, differences between mean shifts were 0.32 V off, where 0.25 was allowed and predicting no change gives 0.44. That supports a large change's direction, and not its size. The other quantities are unchecked. No measured shift was compared for Ca. Measured with Sc alone, in other stacks: −0.05 V for a whole film of its oxide, with fixed charge taken out (Adachi et al., ECS Transactions 11(4), 157, 2007).", "limits": "There is no silicon channel, gate metal or fixed charge, and the layer was put at the interface by hand. The potentials have no explicit long-range electrostatics. PET-MAD's energies favour large dipoles more than r²SCAN's do, so it probably exaggerates differences between layers. The slab's free faces can set its gap. The melt's height is fixed by an assumed volume for each oxide, which the added thickness mostly repeats.", "note": "This is one small glass. Its step scatters from glass to glass by 0.6 to 1.2 V, depending on the layer, so only the mean of many is a prediction. A state's shares are as the DFT code divides it among the atoms, and another division would give other shares.", "zero_of_the_shifts": "The blank only adds HfO₂ to HfO₂, which should shift nothing, yet its vacuum step lies 0.26 ± 0.05 V from that of the stack with no layer, for an unknown cause. So the zero of these shifts is unsure by about that much, and those from the blank were mostly more negative than the measured ones.", "threshold_shift_of_all_cells_V": {"mean": -0.496, "standard_error": 0.076, "cells": 128, "mean_from_the_stack_with_no_layer": -0.231}, "r2SCAN": {"vacuum_step_hafnia_less_silica_eV": -0.758, "slab_gap_eV": 4.132, "highest_filled_state_shares": {"O": 0.94, "Si": 0.0, "Hf": 0.04, "Sc": 0.01, "Ca": 0.01}, "lowest_empty_state_shares": {"O": 0.42, "Si": 0.0, "Hf": 0.57, "Sc": 0.0, "Ca": 0.0}, "threshold_shift_V": -0.869, "largest_force_left_eV_per_angstrom": 0.058, "dopants": {"Ca": {"effective_coordination_number": 5.25, "oxygen_bond_angstrom": 2.32, "share_of_its_oxygens_on_Si": 0.35, "share_of_its_oxygens_on_Hf": 0.75}, "Sc": {"effective_coordination_number": 4.61, "oxygen_bond_angstrom": 2.05, "share_of_its_oxygens_on_Si": 0.25, "share_of_its_oxygens_on_Hf": 0.75}}, "Si_O_Si_bridges": 42, "oxygens_on_one_Si": 12, "O_O_bonds": 0}, "structure_from_the_learned_potentials": {"cell_angstrom": [10.5, 10.5, 29.0], "elements": "O O O Si O Si Si Si O O O O O O Si O Si Si O O O O O O Si O Si O O Si Si Si O Si O O O Si Si O O O O O O O O Si O O O Si O Si O O O O O O Si O Si O Si O Si O Si O Si O O O O O O O Hf O O O O O O Hf Hf Hf O Hf O Hf O O Hf O O O O O O O O O O Hf O O Hf O O O O Hf O Hf Hf O O O O Hf O Hf O O Hf O O O Hf Hf O O Hf Hf Hf Hf O Hf Hf O O Hf Sc Ca O Ca O O O Sc Sc O O O O Sc O O Ca Ca", "tags": "101000111111111001111000110001010101111100111011101011100000001001110000112112112122122211111222121211211222112211112222212112211111212222212221111111111111111111", "positions_angstrom": [[5.642, 8.03, 11.808], [4.009, 0.845, 6.078], [4.284, 2.528, 13.313], [4.506, 9.771, 6.193], [3.148, 3.468, 6.546], [2.521, 4.906, 7.142], [3.305, 5.095, 10.091], [9.337, 2.913, 9.596], [5.249, 0.015, 12.638], [9.904, 6.057, 11.691], [0.465, 2.254, 15.48], [9.107, 2.527, 13.593], [2.013, 5.604, 10.912], [7.693, 9.935, 12.147], [5.275, 1.64, 12.457], [4.399, 2.02, 8.438], [7.486, 9.611, 6.385], [3.765, 2.046, 9.998], [10.263, 0.431, 11.417], [2.444, 1.17, 10.494], [9.178, 8.749, 10.534], [7.993, 0.663, 6.243], [10.472, 0.589, 6.628], [8.596, 8.468, 5.97], [6.164, 9.583, 11.693], [7.339, 6.336, 10.947], [9.773, 7.464, 6.526], [3.448, 8.718, 5.482], [9.188, 4.302, 8.656], [0.986, 1.506, 11.26], [3.411, 1.947, 7.141], [8.331, 6.059, 12.241], [0.634, 7.739, 5.637], [0.92, 6.675, 11.531], [2.069, 1.305, 7.799], [7.564, 9.016, 16.748], [2.696, 1.583, 15.3], [9.291, 9.701, 11.883], [1.656, 2.396, 14.304], [8.352, 2.87, 10.865], [2.666, 6.396, 6.434], [0.243, 10.16, 9.024], [8.142, 6.955, 13.561], [3.336, 3.547, 10.488], [1.488, 7.035, 13.004], [9.349, 5.873, 6.454], [5.939, 9.857, 10.1], [4.178, 9.657, 15.928], [1.007, 7.856, 10.39], [8.902, 1.745, 8.522], [5.081, 1.787, 10.855], [9.834, 4.478, 7.167], [4.627, 5.764, 10.837], [8.076, 3.008, 12.47], [0.327, 2.667, 10.268], [1.863, 9.152, 7.322], [10.144, 7.732, 8.103], [6.03, 9.548, 5.612], [9.42, 3.087, 6.362], [0.948, 4.583, 7.316], [9.185, 1.55, 6.922], [3.348, 5.159, 8.499], [5.848, 6.875, 10.671], [7.209, 9.273, 7.948], [2.166, 7.961, 6.208], [6.743, 2.187, 12.821], [10.387, 8.612, 9.465], [7.84, 4.588, 12.705], [1.078, 0.036, 7.684], [4.611, 9.432, 7.791], [5.838, 8.989, 8.746], [5.655, 7.423, 9.134], [2.531, 4.495, 19.396], [9.933, 9.139, 13.254], [1.726, 4.337, 23.465], [7.779, 1.066, 18.831], [4.058, 0.816, 19.924], [4.165, 0.828, 23.515], [8.959, 2.757, 15.613], [1.887, 3.957, 14.022], [1.762, 2.591, 21.509], [9.864, 2.8, 17.692], [1.725, 0.837, 23.462], [6.978, 7.832, 23.466], [10.415, 4.237, 19.922], [5.603, 4.331, 21.992], [0.355, 4.334, 21.99], [8.271, 6.08, 23.09], [5.07, 4.372, 19.936], [9.033, 2.472, 19.522], [4.838, 2.846, 17.859], [3.716, 6.078, 19.698], [7.864, 7.534, 19.191], [4.168, 4.33, 23.516], [5.603, 0.83, 21.993], [9.416, 0.833, 23.518], [3.402, 9.406, 14.554], [1.764, 9.582, 21.508], [2.119, 5.016, 16.759], [9.419, 4.332, 23.516], [5.694, 9.763, 18.364], [10.491, 7.684, 19.791], [9.734, 2.585, 21.7], [2.049, 2.244, 18.176], [10.333, 5.899, 17.951], [8.269, 9.58, 23.091], [9.739, 9.585, 21.702], [4.486, 2.58, 21.702], [1.404, 0.784, 16.807], [0.694, 10.079, 15.32], [7.013, 6.083, 21.507], [9.737, 6.083, 21.696], [2.662, 7.63, 18.716], [3.649, 6.311, 16.321], [5.033, 7.794, 19.846], [0.985, 4.072, 18.105], [8.268, 2.582, 23.093], [4.488, 9.579, 21.7], [7.014, 9.577, 21.509], [6.978, 4.334, 23.463], [1.727, 7.831, 23.459], [6.947, 0.542, 17.073], [1.764, 6.079, 21.504], [0.806, 7.767, 17.73], [9.881, 7.621, 15.955], [4.488, 6.08, 21.7], [0.352, 0.836, 21.992], [0.402, 9.701, 17.843], [5.306, 0.334, 15.854], [7.023, 6.061, 16.95], [3.952, 9.499, 19.199], [3.695, 2.733, 19.42], [9.419, 7.83, 23.512], [10.284, 0.998, 19.973], [0.355, 7.831, 21.988], [5.606, 7.829, 21.993], [3.019, 6.079, 23.088], [3.018, 2.582, 23.091], [4.168, 7.829, 23.516], [9.12, 6.024, 19.564], [3.019, 9.579, 23.09], [7.011, 2.58, 21.51], [6.975, 0.831, 23.463], [6.384, 7.775, 17.891], [9.297, 9.433, 15.239], [4.694, 2.648, 15.56], [1.396, 1.747, 12.817], [3.7, 4.644, 12.998], [7.062, 2.758, 16.497], [3.159, 10.096, 17.236], [4.767, 5.95, 17.975], [6.299, 4.298, 17.999], [8.322, 6.404, 15.5], [7.907, 4.343, 19.185], [8.562, 0.705, 15.861], [9.284, 4.73, 15.431], [4.759, 8.167, 16.416], [1.626, 8.729, 14.235], [1.977, 7.478, 15.895], [4.437, 5.184, 15.006], [0.768, 5.638, 14.899], [9.098, 9.624, 19.468]]}, "structure_after_r2SCAN": {"cell_angstrom": [10.5, 10.5, 29.0], "elements": "O O O Si O Si Si Si O O O O O O Si O Si Si O O O O O O Si O Si O O Si Si Si O Si O O O Si Si O O O O O O O O Si O O O Si O Si O O O O O O Si O Si O Si O Si O Si O Si O O O O O O O Hf O O O O O O Hf Hf Hf O Hf O Hf O O Hf O O O O O O O O O O Hf O O Hf O O O O Hf O Hf Hf O O O O Hf O Hf O O Hf O O O Hf Hf O O Hf Hf Hf Hf O Hf Hf O O Hf Sc Ca O Ca O O O Sc Sc O O O O Sc O O Ca Ca", "tags": "101000111111111001111000110001010101111100111011101011100000001001110000112112112122122211111222121211211222112211112222212112211111212222212221111111111111111111", "positions_angstrom": [[5.679, 8.022, 11.805], [4.009, 0.845, 6.078], [4.266, 2.558, 13.196], [4.506, 9.771, 6.193], [3.148, 3.468, 6.546], [2.521, 4.906, 7.142], [3.301, 5.092, 10.077], [9.324, 2.92, 9.58], [5.263, 0.022, 12.614], [9.899, 6.035, 11.61], [0.468, 2.375, 15.375], [9.15, 2.566, 13.47], [1.981, 5.587, 10.843], [7.7, 9.968, 12.121], [5.288, 1.642, 12.415], [4.399, 2.02, 8.438], [7.486, 9.611, 6.385], [3.774, 2.045, 9.994], [10.239, 0.46, 11.348], [2.439, 1.176, 10.453], [9.147, 8.753, 10.486], [7.993, 0.663, 6.243], [10.472, 0.589, 6.628], [8.596, 8.468, 5.97], [6.175, 9.582, 11.683], [7.336, 6.305, 10.844], [9.773, 7.464, 6.526], [3.448, 8.718, 5.482], [9.188, 4.302, 8.656], [0.975, 1.524, 11.204], [3.411, 1.947, 7.141], [8.323, 6.057, 12.143], [0.634, 7.739, 5.637], [0.906, 6.668, 11.462], [2.069, 1.305, 7.799], [7.542, 9.128, 16.535], [2.692, 1.671, 15.19], [9.285, 9.723, 11.817], [1.648, 2.461, 14.196], [8.307, 2.877, 10.812], [2.666, 6.396, 6.434], [0.243, 10.16, 9.024], [8.111, 7.02, 13.4], [3.36, 3.549, 10.485], [1.49, 7.053, 12.909], [9.349, 5.873, 6.454], [5.931, 9.854, 10.095], [4.134, 9.768, 15.728], [1.004, 7.872, 10.353], [8.902, 1.745, 8.522], [5.109, 1.772, 10.812], [9.834, 4.478, 7.167], [4.605, 5.786, 10.826], [8.058, 3.029, 12.412], [0.32, 2.695, 10.232], [1.863, 9.152, 7.322], [10.144, 7.732, 8.103], [6.03, 9.548, 5.612], [9.42, 3.087, 6.362], [0.948, 4.583, 7.316], [9.185, 1.55, 6.922], [3.348, 5.159, 8.499], [5.846, 6.873, 10.658], [7.209, 9.273, 7.948], [2.166, 7.961, 6.208], [6.747, 2.193, 12.809], [10.375, 8.62, 9.447], [7.801, 4.607, 12.642], [1.078, 0.036, 7.684], [4.611, 9.432, 7.791], [5.838, 8.989, 8.746], [5.655, 7.423, 9.134], [2.509, 4.604, 19.173], [9.959, 9.14, 13.151], [1.731, 4.447, 23.201], [7.733, 1.183, 18.636], [4.044, 0.922, 19.694], [4.17, 0.938, 23.251], [8.944, 2.867, 15.483], [1.874, 4.011, 13.862], [1.766, 2.7, 21.245], [9.81, 2.928, 17.5], [1.73, 0.947, 23.198], [6.983, 7.941, 23.202], [10.397, 4.348, 19.683], [5.608, 4.441, 21.728], [0.36, 4.443, 21.726], [8.276, 6.19, 22.826], [5.06, 4.483, 19.691], [8.985, 2.581, 19.321], [4.806, 2.935, 17.659], [3.688, 6.186, 19.463], [7.862, 7.646, 18.948], [4.173, 4.44, 23.252], [5.608, 0.939, 21.729], [9.421, 0.943, 23.254], [3.351, 9.514, 14.362], [1.768, 9.691, 21.244], [2.118, 5.12, 16.554], [9.424, 4.442, 23.252], [5.679, 9.885, 18.151], [10.478, 7.785, 19.549], [9.739, 2.694, 21.436], [2.015, 2.346, 18.0], [10.306, 5.992, 17.712], [8.274, 9.69, 22.827], [9.744, 9.695, 21.438], [4.491, 2.69, 21.438], [1.37, 0.87, 16.665], [0.684, 10.214, 15.13], [7.018, 6.192, 21.243], [9.742, 6.192, 21.432], [2.645, 7.732, 18.499], [3.641, 6.418, 16.103], [5.036, 7.89, 19.591], [0.972, 4.167, 17.884], [8.273, 2.692, 22.829], [4.493, 9.689, 21.436], [7.019, 9.686, 21.245], [6.982, 4.444, 23.199], [1.732, 7.94, 23.195], [6.909, 0.661, 16.876], [1.769, 6.188, 21.24], [0.782, 7.849, 17.513], [9.878, 7.722, 15.765], [4.493, 6.189, 21.436], [0.357, 0.945, 21.728], [0.339, 9.775, 17.613], [5.269, 0.44, 15.661], [6.993, 6.167, 16.752], [3.943, 9.606, 18.979], [3.666, 2.837, 19.212], [9.424, 7.94, 23.248], [10.272, 1.109, 19.707], [0.36, 7.941, 21.724], [5.611, 7.939, 21.729], [3.024, 6.189, 22.824], [3.023, 2.691, 22.827], [4.173, 7.939, 23.252], [9.098, 6.124, 19.326], [3.024, 9.688, 22.826], [7.016, 2.69, 21.246], [6.98, 0.94, 23.199], [6.365, 7.891, 17.673], [9.293, 9.558, 15.123], [4.678, 2.75, 15.407], [1.387, 1.754, 12.747], [3.7, 4.667, 12.88], [7.024, 2.862, 16.306], [3.127, 10.186, 17.049], [4.732, 6.034, 17.737], [6.265, 4.41, 17.785], [8.319, 6.503, 15.334], [7.883, 4.456, 18.967], [8.578, 0.824, 15.746], [9.274, 4.83, 15.241], [4.732, 8.282, 16.212], [1.578, 8.815, 14.074], [1.962, 7.577, 15.706], [4.457, 5.27, 14.83], [0.761, 5.71, 14.729], [9.073, 9.732, 19.218]]}, "run_times": ["melt and quench of 2 cells with the learned potential PET-MAD, 64 runs (162 atoms): 2,606 to 8,072 s each on 4 vCPUs (AMD EPYC, Intel Xeon).", "r²SCAN relaxation, 128 runs (162 atoms): 84 to 991 s each on 16 vCPUs (AMD EPYC, Intel Xeon).", "HSE06 single point, 4 runs (162 atoms): 425 to 813 s each on 16 vCPUs (AMD EPYC, Intel Xeon)."]}